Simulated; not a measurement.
{"formula": "Cu2HgGeTe2Se2", "space_group": "C2", "property": "relaxed structure and formation energy", "method": {"name": "r²SCAN+rVV10", "program": "dft", "known_error": "On compounds with a large volume per atom in our tests, it missed measured formation enthalpies by 0.06 eV per atom and volumes by 1.7% on average. Its competing phases and elements may have used one too. Put on one zero, their energies agreed within 0.13 meV per atom in nine of ten, but about one magnetic run in fifty ended in another state."}, "notes": ["A learned potential took the relaxation's first steps, and DFT finished it. No distortion of lower symmetry was looked for, except any that an order of spins or orbitals brings, so the crystal may be unstable against one.", "The values with spin–orbit coupling rest on a further run, with no atom moved. All the others leave it out.", "The hull is built from a list of measured and predicted phases of these elements, in the same method. Most of those were relaxed by a learned potential and then loosely by DFT, which in a few left the potential's cell as it was.", "In our tests the cohesive energies of 22 transition metals missed by 0.4 eV per atom on average, and a compound carries its elements' errors in proportion.", "Our list of phases has no other structure of this formula, so none was compared.", "r²SCAN+rVV10 puts Cu's and Ag's filled d levels too high, so such a compound's gap is typically 0.6 to 1.1 eV too narrow, and can close."], "caution": "Some of these results are doubtful; see the notes after them.", "values": {"formation_energy_eV_per_atom": -0.196, "energy_above_hull_meV_per_atom": 20, "cohesive_energy_eV_per_atom": 3.13, "band_gap_eV": 0.0, "states_at_fermi_level_per_eV_per_atom": 0.01, "unenhanced_sommerfeld_coefficient_mJ_per_K2_per_mol_of_atoms": 0.02, "density_g_per_cm3": 6.64, "volume_Å3_per_atom": 25.43, "magnetic_order": "none", "formation_energy_with_spin_orbit_eV_per_atom": -0.196, "band_gap_with_spin_orbit_eV": 0.0, "states_at_fermi_level_with_spin_orbit_per_eV_per_atom": 0.01, "dimensions_of_bonding": 3, "is_polar": true, "nearest_neighbours_Å": {"Cu–Se": 2.39, "Ge–Se": 2.42, "Cu–Te": 2.56, "Hg–Se": 2.71}, "neighbours": {"Cu": "2 Se at 2.39 and 2.40 Å and 2 Te at 2.56 Å [CuSe₂Te₂ tetrahedron, angles 99 to 117°]", "Hg": "2 Se at 2.71 Å and 2 Te at 2.80 Å [HgSe₂Te₂ tetrahedron]", "Ge": "2 Se at 2.42 Å and 2 Te at 2.62 Å [GeSe₂Te₂ tetrahedron, angles 102 to 117°]", "Te": "2 Cu at 2.56 Å, 1 Ge at 2.62 Å and 1 Hg at 2.80 Å", "Se": "2 Cu at 2.39 and 2.40 Å, 1 Ge at 2.42 Å and 1 Hg at 2.71 Å"}, "shortest_distances_of_other_pairs_Å": {"Cu–Ge": 3.99, "Cu–Cu": 3.99}, "lowest_mixture_of_other_formulas": [{"formula": "Cu5Ge2Se7", "space_group": "C2", "share_of_atoms": 0.5, "formation_energy_eV_per_atom": -0.299, "structure_is_by_analogy": true}, {"formula": "HgTe", "space_group": "F-43m", "share_of_atoms": 0.25, "formation_energy_eV_per_atom": -0.161, "structure_is_from": "the Materials Project"}, {"formula": "Cu3GeTe4", "space_group": "I-42m", "share_of_atoms": 0.191, "formation_energy_eV_per_atom": -0.117, "structure_is_by_analogy": true}, {"formula": "GeTe", "space_group": "R-3m", "share_of_atoms": 0.059, "formation_energy_eV_per_atom": -0.069, "structure_is_from": "Alexandria"}], "energy_above_that_mixture_meV_per_atom": 20}, "structure": {"cell": {"a": 12.838, "b": 5.965, "c": 5.95, "beta": 116.75}, "sites": [["Cu", "4c", 0.2498, 0, 0.2773], ["Hg", "2a", 0, 0.5035, 0], ["Ge", "2b", 0, 0.0315, 0.5], ["Te", "4c", 0.1416, 0.7773, 0.8699], ["Se", "4c", 0.134, 0.2424, 0.3976]], "relaxed_in": "r²SCAN+rVV10", "before_relaxation": {"source": "a calculated one from the Open Quantum Materials Database", "space_group": "C2", "cell": {"a": 13.048, "b": 6.063, "c": 6.058, "beta": 116.81}, "sites": [["Cu", "4c", 0.2497, 0, 0.2727], ["Hg", "2a", 0, 0.4897, 0], ["Ge", "2b", 0, 0.0246, 0.5], ["Te", "4c", 0.1405, 0.7716, 0.8725], ["Se", "4c", 0.1363, 0.2378, 0.4031]]}}, "notes_on_the_results": {"notes": ["The states at the Fermi level are averaged over about 0.1 eV. The mesh of k-points doesn't resolve so few, so they and the Sommerfeld coefficient are only rough.", "Through its 2 Te and 2 Se, Cu shares corners with 4 Cu (Cu–Se/Te–Cu 113 to 121°), 4 Hg and 4 Ge. Through its 2 Te and 2 Se, Hg shares corners with 8 Cu and 4 Ge. Through its 2 Te and 2 Se, Ge shares corners with 8 Cu and 4 Hg.", "The formation energy is relative to fcc Cu, solid Hg, diamond Ge, trigonal Te and trigonal Se.", "No lower state came from starting with parallel spins.", "Any gap is under 0.05 eV, as the valence and conduction bands touch or nearly do. They are at most 0.01 eV apart.", "With spin–orbit coupling it has no gap, as the valence and conduction bands overlap by at least 0.03 eV."]}, "run_times": {"relaxation_and_ground_state": ["The learned potential PET-MAD, first guess at the structure, which DFT may not use (8 atoms): 16 s on 4 vCPUs (AMD EPYC).", "r²SCAN+rVV10 single point, 2 runs (8 atoms): 16 s (180 k-points, light settings) and 18 s (48 k-points, spin-polarised) on 4 vCPUs (AMD EPYC).", "r²SCAN+rVV10 single point, 3 runs (8 atoms): from 12 s (180 k-points, spin-polarised, light settings) to 16 s (432 k-points) on 16 vCPUs (AMD EPYC), summing to 42 s.", "r²SCAN+rVV10 relaxation (8 atoms, 200 k-points, 6 steps): 20 s on 16 vCPUs (AMD EPYC).", "r²SCAN+rVV10 single point with band energies, 2 runs (8 atoms, 216 k-points): 11 s (bands at 15 k-points) and 26 s (bands at 282 k-points) on 16 vCPUs (AMD EPYC).", "r²SCAN+rVV10 single point with band energies (8 atoms, 216 k-points, bands at 5 k-points): 24 s on 4 vCPUs (AMD EPYC).", "r²SCAN+rVV10 single point with density of states (8 atoms, 5×5×5 k-mesh, 10×10×10 k-mesh for the density of states): 31 s on 16 vCPUs (AMD EPYC).", "r²SCAN+rVV10+SOC single point with density of states (8 atoms, 5×5×5 k-mesh, 10×10×10 k-mesh for the density of states): 4.0 min on 16 vCPUs (AMD EPYC).", "r²SCAN+rVV10+SOC single point with band energies (8 atoms, 5×5×5 k-mesh, bands at 12 k-points): 30 s on 16 vCPUs (AMD EPYC).", "Together these used 1.9 vCPU-hours."]}}